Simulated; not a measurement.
{"formula": "MgCo2Cl6", "space_group": "C2/m", "property": "magnetic ground state among collinear orders", "method": {"name": "r²SCAN+U+rVV10 (U = 2.3 eV on Co)", "program": "dft", "known_error": "On oxides and halides with a U in our tests, it told rightly whether a magnet has a net moment or is an antiferromagnet in 158 of 184, missed measured ordered moments by 0.3 μB on average, and gave an order to 10 of 11 that really have none. Its competing phases and elements may have used any of our builds. Put on one zero, their energies agreed within 0.13 meV per atom in nine of ten, but about one magnetic run in fifty ended in another state."}, "notes": ["The moments are spins alone, and a site's is that within a sphere whose radius is about 0.4 of its atom's shortest bond.", "A label such as Cl1 counts that element's sites, in the structure's order.", "In our tests on five chlorides and bromides, the gap in r²SCAN with a U was up to 1.5 eV too narrow."], "caution": "Some of these results are doubtful; see the notes after them.", "structure": {"cell": {"a": 11.869, "b": 3.711, "c": 9.749, "beta": 96.28}, "sites": [["Mg", "2a", 0, 0, 0], ["Co", "4i", 0.2897, 0, 0.2753], ["Cl", "4i", 0.0995, 0, 0.2317], ["Cl", "4i", 0.1503, 0, 0.602], ["Cl", "4i", 0.3713, 0, 0.0681]], "relaxed_in": "r²SCAN+U+rVV10 (U = 2.3 eV on Co)", "starting_structure": "a calculated one from the Alexandria database"}, "values": {"magnetic_order": "antiferromagnetic", "kind_of_order_is_decided_in_this_method": true, "net_moment_μB_per_formula_unit": 0.0, "site_moments_μB": {"Co": [2.58, -2.58], "Cl1": [0.05, -0.05], "Cl3": [0.03, -0.03]}, "list_of_orders": [{"order": "the ground state's order (spins opposed in all of the Co–Co pairs at 3.71 Å, half at 4.95 Å, half at 5.66 Å and all at 6.28 Å)", "energy_meV_per_magnetic_atom": -14.3}, {"order": "spins opposed in all of the Co–Co pairs at 3.71 Å, half at 4.95 Å, half at 5.66 Å and none at 6.28 Å", "energy_meV_per_magnetic_atom": -13.9}, {"order": "spins opposed in none of the Co–Co pairs at 3.71 Å, all at 4.95 Å, all at 5.66 Å and all at 6.28 Å", "energy_meV_per_magnetic_atom": -0.9}, {"order": "spins opposed in none of the Co–Co pairs at 3.71 Å, none at 4.95 Å, all at 5.66 Å and none at 6.28 Å", "energy_meV_per_magnetic_atom": -0.6}, {"order": "parallel spins", "energy_meV_per_magnetic_atom": 0}]}, "ground_state": {"method": "r²SCAN+U+rVV10", "program": "dft", "energy_above_hull_meV_per_atom": 77}, "notes_on_the_results": {"notes": ["By their coarse meshes of k-points, the list's energies can be several meV off.", "Spins are opposed in all of the Co–Co pairs at 3.71 Å and in half at 4.94 Å. The spins form (110) layers 1.5 to 2.1 Å apart, two up and two down.", "This is the lowest state found from 11 collinear starts. The list's distances and energies, per Co, are from rougher runs with fewer k-points, on the structure relaxed from parallel spins. With the two compared states relaxed and with the full k-points, this state lies 14.6 meV per Co below parallel spins. The list leaves out further states, from −0.3 up.", "The electrons with a U may settle in several states, and this is the lowest that a search found in this cell."]}}